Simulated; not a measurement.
{"material": "amorphous P₀.₉Er₀.₁O₂.₄ on Si", "family": "amorphous insulators on silicon, germanium and other cubic channels", "design": {"channel": "Si", "host": "P", "guest": "Er", "share": 0.1, "nitrogen": 0}, "what": "one periodic stack of amorphous P₀.₉Er₀.₁O₂.₄ and Si(001), with two interfaces", "formula": "Er4O102P32Si88", "method": "A stack is periodic, with two abrupt interfaces on Si(001), and has no native oxide, interlayer, hydrogen or fixed charge. The insulator has just enough extra anions to take the electrons of the faces' cut bonds. The insulator was melted and quenched between the faces by the learned potential PET-MAD, with every mass set to 25 u, under restraints that keep the channel whole, its back bonds free of anions, the anions apart and the film unpolarised. Then r²SCAN relaxed it for up to about eight steps at one k-point, with the channel's inner planes held, and lined up the two sides by the potentials at their atoms. The insulator's edges are medians over 6 cells of the glass alone, which PET-MAD quenched and r²SCAN relaxed. They are from PBE0 with 1/ε∞ of exact exchange, in one snapshot of PET-MAD's zero-point and 300 K vibrations. The channel's edges are HSE06's at r²SCAN's lattice, with the valence edge raised as spin–orbit coupling raises r²SCAN's. The code is our DFT code, but for the channel's lattice and spin–orbit shift and the glass's ε∞, which are VASP's.", "check_against_measurements": {"summary": "This method failed its check, against internal photoemission from one group on 12 channels and photoemission from seven groups on silicon. Between channels, a change in the insulator's conduction edge over the channel's valence edge was 0.68 eV off (root mean square), where 0.5 was allowed and predicting no change gives 0.70. A change of insulator was 0.69 eV off for electrons, against 0.64, and 0.87 for holes, against 0.92. Without silica, both were about twice as far off as predicting no change. Against internal photoemission, the conduction edges of insulators other than silica lay 0.5 eV too low on silicon, on average, and 0.5 eV too high on germanium. Barriers for holes were 0.7 eV too high on average, and Al₂O₃'s and HfO₂'s on silicon 0.9 to 2.3 eV too high. Nine of the alloy channels weren't compared, SiGe among them. The channel's gap, which the barrier for electrons subtracts, is unchecked, as are the density, the permittivity and the bonds.", "properties": {}}, "known_limit": "Where our DFT code holds a lanthanide's 4f shell in the core, it uses pslibrary's PAW files with an added f projector. That projector was set by agreement with VASP, so a repeat in VASP isn't wholly independent.", "caveats": ["The potential feels no long-range field, and it sets where the ions near the interface end up, and so the interface's dipole. Melting eight pairs again in r²SCAN moved their mean barriers by up to 0.7 eV, and the standard errors leave that out.", "A stack has a gap if r²SCAN gives it over 0.3 eV at its one k-point. The others are averaged in, and the mean is unsound if they are the majority.", "The learned potential treated Er as Y. DFT has Er with its 4f shell in the core, so the edges leave out any 4f levels.", "By our own rule, a cell is partly crystallised if its cations' strongest Bragg peak is over half a perfect crystal's. Glassy ones have 0.15 to 0.4 of it, and some lie between.", "The hybrid's gaps of these glasses can miss those of real films by about 2 eV either way. Silica's is 9.9 eV against a measured 8.9 (Afanas'ev and Stesmans, 2000)."], "this_stack": {"electron_barrier_ev": null, "hole_barrier_ev": null, "r2scan_gap_at_one_k_point_ev": 0.02}, "mean_of_all_stacks": {"electron_barrier_ev": null, "hole_barrier_ev": null, "percent_with_a_gap": 20.0}, "partly_crystallised": false, "strongest_bragg_peak_of_the_cations": 0.223, "mean_atom_of_the_channel_faces": {"bonds_to_insulator_anions": 2.188, "bonds_to_insulator_cations": 0.062, "bonds_along_the_face": 0.0, "share_with_under_four_bonds": 0.0}, "largest_force_left_ev_angstrom": 0.184, "quench_ps": 14.1, "structure_from_learned_potential": {"lattice_angstrom": [[10.88, 0.0, 0.0], [0.0, 10.88, 0.0], [0.0, 0.0, 36.371]], "sites_fractional": [["Si", 0.0263, 0.022, 0.3796], ["Si", 0.2252, 0.2365, 0.3702], ["Si", 0.9865, 0.4569, 0.3748], ["Si", 0.2709, 0.7718, 0.3756], ["Si", 0.4825, 0.9792, 0.3709], ["Si", 0.7578, 0.2725, 0.3676], ["Si", 0.5181, 0.5176, 0.3752], ["Si", 0.7299, 0.7177, 0.3726], ["Si", 0.1235, 0.3714, 0.3324], ["Si", 0.3724, 0.124, 0.3367], ["Si", 0.1208, 0.8755, 0.3392], ["Si", 0.3729, 0.6238, 0.3389], ["Si", 0.6144, 0.3793, 0.3338], ["Si", 0.8775, 0.1197, 0.3374], ["Si", 0.6292, 0.8703, 0.3367], ["Si", 0.8827, 0.6173, 0.3391], ["Si", 0.9941, 0.2462, 0.2979], ["Si", 0.2475, 0.9967, 0.2996], ["Si", 0.9995, 0.7491, 0.3009], ["Si", 0.2511, 0.5027, 0.2995], ["Si", 0.4952, 0.2476, 0.2987], ["Si", 0.751, 0.999, 0.2998], ["Si", 0.4978, 0.7481, 0.2997], ["Si", 0.752, 0.5006, 0.2992], ["Si", 0.125, 0.125, 0.2617], ["Si", 0.375, 0.375, 0.2617], ["Si", 0.125, 0.625, 0.2617], ["Si", 0.375, 0.875, 0.2617], ["Si", 0.625, 0.125, 0.2617], ["Si", 0.875, 0.375, 0.2617], ["Si", 0.625, 0.625, 0.2617], ["Si", 0.875, 0.875, 0.2617], ["Si", 0.0, 0.0, 0.2243], ["Si", 0.25, 0.25, 0.2243], ["Si", 0.0, 0.5, 0.2243], ["Si", 0.25, 0.75, 0.2243], ["Si", 0.5, 0.0, 0.2243], ["Si", 0.75, 0.25, 0.2243], ["Si", 0.5, 0.5, 0.2243], ["Si", 0.75, 0.75, 0.2243], ["Si", 0.125, 0.375, 0.187], ["Si", 0.375, 0.125, 0.187], ["Si", 0.125, 0.875, 0.187], ["Si", 0.375, 0.625, 0.187], ["Si", 0.625, 0.375, 0.187], ["Si", 0.875, 0.125, 0.187], ["Si", 0.625, 0.875, 0.187], ["Si", 0.875, 0.625, 0.187], ["Si", 0.0, 0.25, 0.1496], ["Si", 0.25, 0.0, 0.1496], ["Si", 0.0, 0.75, 0.1496], ["Si", 0.25, 0.5, 0.1496], ["Si", 0.5, 0.25, 0.1496], ["Si", 0.75, 0.0, 0.1496], ["Si", 0.5, 0.75, 0.1496], ["Si", 0.75, 0.5, 0.1496], ["Si", 0.125, 0.125, 0.1122], ["Si", 0.375, 0.375, 0.1122], ["Si", 0.125, 0.625, 0.1122], ["Si", 0.375, 0.875, 0.1122], ["Si", 0.625, 0.125, 0.1122], ["Si", 0.875, 0.375, 0.1122], ["Si", 0.625, 0.625, 0.1122], ["Si", 0.875, 0.875, 0.1122], ["Si", 0.0023, 0.9956, 0.0727], ["Si", 0.2509, 0.2506, 0.0752], ["Si", 0.0044, 0.5057, 0.0753], ["Si", 0.2531, 0.7442, 0.0769], ["Si", 0.4976, 0.0013, 0.0747], ["Si", 0.753, 0.2467, 0.075], ["Si", 0.5026, 0.4983, 0.0745], ["Si", 0.7522, 0.7518, 0.0724], ["Si", 0.1568, 0.4054, 0.0411], ["Si", 0.3728, 0.1264, 0.0366], ["Si", 0.1455, 0.8725, 0.0382], ["Si", 0.3496, 0.5972, 0.0403], ["Si", 0.6368, 0.3798, 0.0376], ["Si", 0.8748, 0.1235, 0.0347], ["Si", 0.6154, 0.8735, 0.0362], ["Si", 0.897, 0.6389, 0.0355], ["Si", 0.0032, 0.284, 0.0082], ["Si", 0.2803, 0.9884, 0.993], ["Si", 0.0639, 0.73, 0.9953], ["Si", 0.2088, 0.5364, 0.9533], ["Si", 0.518, 0.2416, 0.0029], ["Si", 0.7123, 0.026, 0.9967], ["Si", 0.459, 0.7575, 0.0037], ["Si", 0.7969, 0.4831, 0.0041], ["O", 0.6127, 0.1357, 0.99], ["P", 0.5077, 0.9214, 0.4463], ["O", 0.8929, 0.9785, 0.403], ["P", 0.6034, 0.1844, 0.634], ["O", 0.4626, 0.4636, 0.4124], ["P", 0.6298, 0.6106, 0.9475], ["O", 0.2463, 0.742, 0.4203], ["P", 0.7324, 0.2768, 0.4497], ["O", 0.5375, 0.5786, 0.7994], ["O", 0.6519, 0.3797, 0.8245], ["O", 0.9925, 0.3976, 0.7995], ["P", 0.89, 0.3524, 0.7698], ["O", 0.0819, 0.2667, 0.4635], ["O", 0.3625, 0.9141, 0.4519], ["P", 0.9957, 0.382, 0.4569], ["O", 0.4793, 0.0553, 0.7287], ["Er", 0.258, 0.8973, 0.833], ["O", 0.4967, 0.264, 0.6211], ["O", 0.3237, 0.0667, 0.9515], ["P", 0.3787, 0.3596, 0.4342], ["O", 0.7419, 0.5733, 0.9709], ["O", 0.9759, 0.4707, 0.4858], ["O", 0.1172, 0.9625, 0.4184], ["O", 0.5335, 0.4367, 0.5288], ["P", 0.9339, 0.4419, 0.6933], ["O", 0.7173, 0.1477, 0.4671], ["O", 0.9417, 0.8127, 0.8377], ["P", 0.0443, 0.0157, 0.5921], ["P", 0.081, 0.1715, 0.4986], ["O", 0.7859, 0.352, 0.9242], ["O", 0.184, 0.7702, 0.7927], ["O", 0.654, 0.7384, 0.8386], ["P", 0.2913, 0.7867, 0.4594], ["O", 0.1424, 0.4099, 0.9419], ["O", 0.8447, 0.2344, 0.8652], ["O", 0.3028, 0.4225, 0.4615], ["O", 0.432, 0.1996, 0.7801], ["O", 0.37, 0.4605, 0.6271], ["O", 0.5297, 0.5496, 0.8604], ["O", 0.3927, 0.3925, 0.9032], ["P", 0.4006, 0.2377, 0.823], ["O", 0.9906, 0.6564, 0.9061], ["P", 0.5429, 0.4589, 0.8256], ["O", 0.2867, 0.3261, 0.3994], ["O", 0.1558, 0.9513, 0.6022], ["O", 0.6102, 0.2364, 0.7171], ["O", 0.5645, 0.4842, 0.9413], ["O", 0.139, 0.5968, 0.9884], ["P", 0.6313, 0.0938, 0.4992], ["Er", 0.7092, 0.1461, 0.8285], ["O", 0.8277, 0.4882, 0.7735], ["O", 0.8756, 0.5565, 0.8401], ["O", 0.7103, 0.0205, 0.7121], ["O", 0.6292, 0.6151, 0.3846], ["Er", 0.8254, 0.723, 0.8742], ["O", 0.3733, 0.9758, 0.7866], ["O", 0.8143, 0.2477, 0.7812], ["O", 0.9634, 0.8378, 0.4529], ["P", 0.4044, 0.3565, 0.6498], ["O", 0.9795, 0.8597, 0.7735], ["O", 0.2727, 0.2102, 0.8314], ["O", 0.5251, 0.4088, 0.677], ["O", 0.4199, 0.3883, 0.8192], ["O", 0.8067, 0.7667, 0.4093], ["O", 0.4599, 0.3004, 0.9646], ["O", 0.0826, 0.988, 0.8226], ["P", 0.4714, 0.06, 0.7735], ["O", 0.7219, 0.967, 0.9556], ["O", 0.0096, 0.6278, 0.7868], ["O", 0.5259, 0.0138, 0.4137], ["O", 0.345, 0.6992, 0.4841], ["P", 0.8573, 0.2568, 0.9054], ["O", 0.1098, 0.1491, 0.3832], ["O", 0.5068, 0.1876, 0.8447], ["O", 0.2152, 0.6385, 0.9216], ["P", 0.5996, 0.0917, 0.7073], ["O", 0.0919, 0.7218, 0.7282], ["O", 0.8629, 0.3744, 0.3747], ["O", 0.3676, 0.8618, 0.9858], ["O", 0.9722, 0.2049, 0.5215], ["O", 0.4192, 0.7488, 0.8375], ["P", 0.1256, 0.3353, 0.9044], ["O", 0.949, 0.3402, 0.7318], ["P", 0.6426, 0.3472, 0.6904], ["P", 0.4372, 0.4147, 0.94], ["P", 0.0736, 0.9298, 0.4566], ["P", 0.9619, 0.9251, 0.8136], ["O", 0.3773, 0.8757, 0.3769], ["P", 0.5333, 0.6752, 0.8346], ["P", 0.1037, 0.7309, 0.9135], ["O", 0.9486, 0.9694, 0.5653], ["O", 0.0322, 0.4361, 0.4184], ["O", 0.1699, 0.8528, 0.4772], ["O", 0.5994, 0.0406, 0.7871], ["O", 0.2044, 0.1438, 0.511], ["O", 0.6679, 0.6746, 0.914], ["O", 0.7523, 0.9291, 0.4572], ["O", 0.1527, 0.8203, 0.8869], ["O", 0.9433, 0.3643, 0.6608], ["O", 0.6914, 0.2627, 0.4099], ["P", 0.842, 0.8825, 0.4315], ["O", 0.9026, 0.3832, 0.9917], ["O", 0.6807, 0.0388, 0.8878], ["P", 0.0874, 0.0488, 0.9727], ["O", 0.7358, 0.308, 0.5384], ["O", 0.3352, 0.2712, 0.6726], ["O", 0.7346, 0.4304, 0.7062], ["O", 0.553, 0.2069, 0.5109], ["O", 0.11, 0.0409, 0.9289], ["O", 0.8515, 0.0076, 0.8128], ["P", 0.9287, 0.5309, 0.8036], ["P", 0.2448, 0.0856, 0.9162], ["O", 0.0028, 0.1406, 0.6049], ["O", 0.5388, 0.6881, 0.9704], ["O", 0.558, 0.7991, 0.4408], ["O", 0.8714, 0.3007, 0.447], ["O", 0.6952, 0.2733, 0.6555], ["O", 0.6741, 0.1228, 0.6047], ["O", 0.8579, 0.9, 0.9061], ["O", 0.4591, 0.2515, 0.4398], ["O", 0.0261, 0.0419, 0.4775], ["O", 0.5387, 0.0025, 0.4818], ["O", 0.3509, 0.5, 0.9645], ["O", 0.0817, 0.1939, 0.9794], ["O", 0.2937, 0.0231, 0.8839], ["O", 0.5539, 0.0945, 0.6649], ["Er", 0.8371, 0.1518, 0.5662], ["O", 0.2238, 0.2267, 0.9104], ["P", 0.0774, 0.7519, 0.7668], ["O", 0.8482, 0.1263, 0.9274], ["P", 0.7745, 0.0041, 0.9159], ["O", 0.1363, 0.4071, 0.8712], ["O", 0.9734, 0.9875, 0.986], ["O", 0.0029, 0.2701, 0.9131], ["P", 0.6189, 0.3419, 0.5189], ["O", 0.6675, 0.3704, 0.4739], ["O", 0.7088, 0.0407, 0.5282], ["O", 0.0793, 0.7911, 0.9538]]}, "structure_after_r2scan": {"lattice_angstrom": [[10.88, 0.0, 0.0], [0.0, 10.88, 0.0], [0.0, 0.0, 36.371]], "sites_fractional": [["Si", 0.0276, 0.021, 0.3798], ["Si", 0.2235, 0.2374, 0.371], ["Si", 0.9856, 0.4569, 0.3751], ["Si", 0.2725, 0.7724, 0.3753], ["Si", 0.485, 0.9777, 0.3716], ["Si", 0.7601, 0.2715, 0.3667], ["Si", 0.521, 0.516, 0.3751], ["Si", 0.7308, 0.7166, 0.3729], ["Si", 0.1241, 0.3728, 0.3327], ["Si", 0.3743, 0.1258, 0.3383], ["Si", 0.1214, 0.8757, 0.339], ["Si", 0.3748, 0.6228, 0.3389], ["Si", 0.6162, 0.3788, 0.3332], ["Si", 0.8796, 0.1191, 0.3371], ["Si", 0.6309, 0.8697, 0.3369], ["Si", 0.8834, 0.6179, 0.339], ["Si", 0.995, 0.2475, 0.2982], ["Si", 0.2496, 0.9987, 0.3004], ["Si", 0.9999, 0.7496, 0.3007], ["Si", 0.2518, 0.5028, 0.2994], ["Si", 0.4949, 0.2475, 0.2988], ["Si", 0.7518, 0.999, 0.2997], ["Si", 0.4985, 0.7484, 0.3], ["Si", 0.7532, 0.5008, 0.2991], ["Si", 0.125, 0.125, 0.2617], ["Si", 0.375, 0.375, 0.2617], ["Si", 0.125, 0.625, 0.2617], ["Si", 0.375, 0.875, 0.2617], ["Si", 0.625, 0.125, 0.2617], ["Si", 0.875, 0.375, 0.2617], ["Si", 0.625, 0.625, 0.2617], ["Si", 0.875, 0.875, 0.2617], ["Si", 0.0, 0.0, 0.2243], ["Si", 0.25, 0.25, 0.2243], ["Si", 0.0, 0.5, 0.2243], ["Si", 0.25, 0.75, 0.2243], ["Si", 0.5, 0.0, 0.2243], ["Si", 0.75, 0.25, 0.2243], ["Si", 0.5, 0.5, 0.2243], ["Si", 0.75, 0.75, 0.2243], ["Si", 0.125, 0.375, 0.187], ["Si", 0.375, 0.125, 0.187], ["Si", 0.125, 0.875, 0.187], ["Si", 0.375, 0.625, 0.187], ["Si", 0.625, 0.375, 0.187], ["Si", 0.875, 0.125, 0.187], ["Si", 0.625, 0.875, 0.187], ["Si", 0.875, 0.625, 0.187], ["Si", 0.0, 0.25, 0.1496], ["Si", 0.25, 0.0, 0.1496], ["Si", 0.0, 0.75, 0.1496], ["Si", 0.25, 0.5, 0.1496], ["Si", 0.5, 0.25, 0.1496], ["Si", 0.75, 0.0, 0.1496], ["Si", 0.5, 0.75, 0.1496], ["Si", 0.75, 0.5, 0.1496], ["Si", 0.125, 0.125, 0.1122], ["Si", 0.375, 0.375, 0.1122], ["Si", 0.125, 0.625, 0.1122], ["Si", 0.375, 0.875, 0.1122], ["Si", 0.625, 0.125, 0.1122], ["Si", 0.875, 0.375, 0.1122], ["Si", 0.625, 0.625, 0.1122], ["Si", 0.875, 0.875, 0.1122], ["Si", 0.9994, 0.9971, 0.0721], ["Si", 0.2488, 0.2512, 0.0754], ["Si", 0.0047, 0.5057, 0.0754], ["Si", 0.2509, 0.7452, 0.0755], ["Si", 0.4989, 0.9984, 0.0751], ["Si", 0.7505, 0.2495, 0.0753], ["Si", 0.5, 0.5011, 0.0748], ["Si", 0.7507, 0.754, 0.0724], ["Si", 0.153, 0.4031, 0.04], ["Si", 0.3677, 0.1197, 0.0388], ["Si", 0.1335, 0.866, 0.0359], ["Si", 0.3499, 0.5983, 0.0387], ["Si", 0.6319, 0.3822, 0.0384], ["Si", 0.8709, 0.1276, 0.035], ["Si", 0.6161, 0.8757, 0.0348], ["Si", 0.8932, 0.6387, 0.0363], ["Si", 0.9981, 0.2858, 0.0071], ["Si", 0.2811, 0.9901, 0.9924], ["Si", 0.0492, 0.7208, 0.9922], ["Si", 0.1831, 0.5309, 0.9461], ["Si", 0.5058, 0.2432, 0.0071], ["Si", 0.7066, 0.0382, 0.9961], ["Si", 0.4606, 0.7565, 0.0026], ["Si", 0.7913, 0.4856, 0.005], ["O", 0.6041, 0.1462, 0.9908], ["P", 0.5135, 0.9135, 0.4471], ["O", 0.8948, 0.9777, 0.4031], ["P", 0.5866, 0.1885, 0.629], ["O", 0.4649, 0.4566, 0.4114], ["P", 0.6205, 0.5973, 0.9483], ["O", 0.2452, 0.7401, 0.4195], ["P", 0.733, 0.2715, 0.4483], ["O", 0.4654, 0.5673, 0.7995], ["O", 0.5906, 0.3848, 0.828], ["O", 0.9523, 0.4166, 0.7868], ["P", 0.8342, 0.3699, 0.7629], ["O", 0.0824, 0.2715, 0.4644], ["O", 0.3677, 0.9071, 0.452], ["P", 0.9917, 0.3824, 0.4571], ["O", 0.4663, 0.0642, 0.7247], ["Er", 0.223, 0.9243, 0.8277], ["O", 0.4704, 0.2467, 0.613], ["O", 0.3254, 0.0581, 0.9511], ["P", 0.3842, 0.3491, 0.4328], ["O", 0.7394, 0.5732, 0.9705], ["O", 0.9652, 0.4712, 0.4854], ["O", 0.1189, 0.9615, 0.4176], ["O", 0.5347, 0.4367, 0.5271], ["P", 0.8908, 0.4589, 0.6876], ["O", 0.7176, 0.1439, 0.4665], ["O", 0.8793, 0.8239, 0.8337], ["P", 0.0338, 0.0253, 0.5959], ["P", 0.082, 0.174, 0.499], ["O", 0.8101, 0.3096, 0.9306], ["O", 0.1401, 0.7953, 0.7887], ["O", 0.5917, 0.719, 0.8389], ["P", 0.2917, 0.7828, 0.4589], ["O", 0.1218, 0.3975, 0.9374], ["O", 0.8155, 0.2518, 0.8621], ["O", 0.3254, 0.405, 0.4647], ["O", 0.4012, 0.1952, 0.7773], ["O", 0.3057, 0.4151, 0.6126], ["O", 0.4455, 0.5468, 0.8604], ["O", 0.4326, 0.3554, 0.9062], ["P", 0.3636, 0.2152, 0.8201], ["O", 0.943, 0.6604, 0.9007], ["P", 0.4734, 0.4519, 0.8274], ["O", 0.2775, 0.3299, 0.4012], ["O", 0.1428, 0.964, 0.6094], ["O", 0.5554, 0.267, 0.7092], ["O", 0.5505, 0.4738, 0.9561], ["O", 0.126, 0.5898, 0.984], ["P", 0.632, 0.0923, 0.4989], ["Er", 0.6719, 0.1651, 0.8283], ["O", 0.7792, 0.5087, 0.7666], ["O", 0.8466, 0.5638, 0.8321], ["O", 0.7032, 0.0812, 0.7133], ["O", 0.6313, 0.6132, 0.3854], ["Er", 0.776, 0.711, 0.8678], ["O", 0.3558, 0.9683, 0.7801], ["O", 0.7606, 0.2724, 0.7798], ["O", 0.9667, 0.8375, 0.4528], ["P", 0.3638, 0.3316, 0.6385], ["O", 0.9353, 0.887, 0.7717], ["O", 0.2421, 0.1586, 0.8267], ["O", 0.4691, 0.4165, 0.6623], ["O", 0.3595, 0.3662, 0.8204], ["O", 0.811, 0.7647, 0.4091], ["O", 0.4188, 0.3084, 0.975], ["O", 0.038, 0.9924, 0.8255], ["P", 0.4523, 0.0583, 0.7693], ["O", 0.7185, 0.9915, 0.9542], ["O", 0.9656, 0.651, 0.7776], ["O", 0.5336, 0.0045, 0.4142], ["O", 0.34, 0.691, 0.4832], ["P", 0.8604, 0.2357, 0.9004], ["O", 0.1079, 0.1504, 0.384], ["O", 0.4697, 0.1737, 0.8429], ["O", 0.168, 0.6317, 0.9147], ["P", 0.5806, 0.1214, 0.7043], ["O", 0.0499, 0.7679, 0.7228], ["O", 0.862, 0.3751, 0.3755], ["O", 0.3635, 0.8602, 0.9871], ["O", 0.9714, 0.2033, 0.5215], ["O", 0.3595, 0.7546, 0.8347], ["P", 0.1289, 0.321, 0.8997], ["O", 0.8744, 0.3473, 0.7231], ["P", 0.5888, 0.374, 0.6808], ["P", 0.4295, 0.4041, 0.943], ["P", 0.0762, 0.9309, 0.4562], ["P", 0.9154, 0.94, 0.8134], ["O", 0.3776, 0.8767, 0.3775], ["P", 0.465, 0.6692, 0.8337], ["P", 0.0589, 0.7296, 0.9085], ["O", 0.9474, 0.9778, 0.5666], ["O", 0.0312, 0.4379, 0.4188], ["O", 0.1732, 0.8543, 0.4766], ["O", 0.5777, 0.0484, 0.7852], ["O", 0.2048, 0.1467, 0.5117], ["O", 0.6442, 0.6261, 0.9098], ["O", 0.7547, 0.9259, 0.4572], ["O", 0.1077, 0.8246, 0.8837], ["O", 0.9033, 0.3864, 0.6543], ["O", 0.6943, 0.2537, 0.4083], ["P", 0.8448, 0.8809, 0.4315], ["O", 0.8988, 0.3886, 0.9929], ["O", 0.6516, 0.0633, 0.8883], ["P", 0.0826, 0.0511, 0.9726], ["O", 0.7362, 0.3064, 0.5356], ["O", 0.3099, 0.2452, 0.6647], ["O", 0.6678, 0.4697, 0.696], ["O", 0.5512, 0.2057, 0.509], ["O", 0.1103, 0.0328, 0.9297], ["O", 0.814, 0.0333, 0.8131], ["P", 0.8899, 0.5497, 0.794], ["P", 0.2444, 0.0739, 0.9159], ["O", 0.9855, 0.1497, 0.6073], ["O", 0.5424, 0.6984, 0.9676], ["O", 0.5629, 0.7906, 0.4423], ["O", 0.872, 0.2961, 0.4462], ["O", 0.6584, 0.2957, 0.6495], ["O", 0.6709, 0.1324, 0.602], ["O", 0.7833, 0.8742, 0.9021], ["O", 0.4602, 0.2359, 0.4323], ["O", 0.0296, 0.0436, 0.4766], ["O", 0.5414, 0.9974, 0.4822], ["O", 0.3297, 0.5042, 0.9528], ["O", 0.0702, 0.1967, 0.9761], ["O", 0.2869, 0.0032, 0.8843], ["O", 0.5465, 0.0995, 0.6613], ["Er", 0.835, 0.1557, 0.565], ["O", 0.2289, 0.216, 0.9102], ["P", 0.0349, 0.7845, 0.7621], ["O", 0.865, 0.0909, 0.9115], ["P", 0.7475, 0.0026, 0.9112], ["O", 0.1637, 0.3972, 0.8689], ["O", 0.9694, 0.9891, 0.9858], ["O", 0.0099, 0.2456, 0.8984], ["P", 0.6186, 0.341, 0.5168], ["O", 0.6644, 0.3665, 0.4711], ["O", 0.71, 0.0426, 0.5283], ["O", 0.0418, 0.7807, 0.9509]]}, "definitions": "The barrier for holes is the channel's valence edge less the insulator's, and that for electrons is the insulator's conduction edge less the channel's. By our own rule, the glass's valence edge passes over one filled level for every 20 anions, which in oxides usually puts it 0.2 to 0.7 eV under the highest, and with nitrogen can put it further. Its conduction edge passes over up to as many empty levels that are spread over fewer than ten atoms.", "notes_on_the_results": {"why_null": "Most of this design's stacks have no gap, so charge can cross their interfaces and pin the line-up. The mean barriers are left null, as are those of each stack with no gap."}, "run_times": ["r²SCAN and HSE06 on the channel's crystal in our DFT code (8 atoms): 26 s on 16 vCPUs (Intel Xeon).", "melt, quench and vibrations of the glass with PET-MAD, 6 runs (109 atoms): 1,212 to 2,873 s each on 4 vCPUs (AMD EPYC, Intel Xeon).", "r²SCAN relaxation of the glass in our DFT code, 6 runs (109 atoms): 379 to 1,622 s each on 16 vCPUs (AMD EPYC, Intel Xeon).", "levels of the glass in our DFT code, once with HSE06 and twice with dielectric-dependent PBE0, 6 runs (109 atoms): 255 to 710 s each on 16 vCPUs (AMD EPYC, Intel Xeon).", "melt and quench of the insulator on the channel with PET-MAD, 10 runs (226 atoms): 521 to 1,642 s each on 16 vCPUs (AMD EPYC, Intel Xeon).", "r²SCAN relaxation of the stack in our DFT code, 10 runs (226 atoms): 182 to 463 s each on 16 vCPUs (AMD EPYC, Intel Xeon)."]}